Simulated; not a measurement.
{"formula": "K4PbNp3O12", "space_group": "Im-3m", "property": "magnetic ground state among collinear orders", "method": {"name": "r²SCAN", "program": "dft", "known_error": "On compounds of Ce, Yb and the actinides in our tests, it told rightly whether a magnet has a net moment or is an antiferromagnet in 29 of 41, and gave moments to 30 of 43 that have no magnetic order."}, "notes": ["The moments are spins alone, and a site's is that within a sphere whose radius is about 0.4 of its atom's shortest bond.", "A label such as O2 counts that element's sites, in the structure's order.", "The values with spin–orbit coupling rest on a further run, with no atom moved and the spins started along c. All the others leave it out. A small change in an actinide's spin doesn't show that the coupling matters little.", "A partly filled 5f shell has several states in r²SCAN, and a calculation can end in one that is up to 0.1 eV per atom above the lowest, with another gap and another ranking of the magnetic orders.", "The moments on neptunium are the spins alone, without the orbital moment, which opposes the spin and is usually as large or larger. The real moments on neptunium, and their order, may be quite different, or they may vanish.", "r²SCAN puts the filled 5f levels of neptunium too high and the empty ones too low, so the real gap may be much wider than r²SCAN's, as it was by 1.5 to 2 eV in our tests of three dioxides.", "With spin–orbit coupling a gap in r²SCAN is usually too narrow, so it needn't be nearer the real one than the gap without."], "caution": "Some of these results are doubtful; see the notes after them.", "structure": {"cell": {"a": 8.653}, "sites": [["K", "8c", 0.25, 0.25, 0.25], ["Pb", "2a", 0, 0, 0], ["Np", "6b", 0, 0.5, 0.5], ["O", "12d", 0.25, 0, 0.5], ["O", "12e", 0.2795, 0, 0]], "relaxed_in": "r²SCAN", "starting_structure": "a calculated one from the Alexandria database"}, "values": {"magnetic_order": "antiferromagnetic", "kind_of_order_is_decided_in_this_method": true, "net_moment_μB_per_formula_unit": 0.0, "site_moments_μB": {"Np": [0.95, -0.95], "O2": [0.04, -0.04]}, "with_spin_orbit": {"sizes_of_spin_moments_μB": {"Np": 0.88}}, "without_it_on_the_same_k_points": {"sizes_of_spin_moments_μB": {"Np": 0.95}}, "list_of_orders": [{"order": "the ground state's order (spins opposed in all of the Np–Np pairs at 4.33 Å)", "energy_meV_per_magnetic_atom": -14.5}, {"order": "spins opposed in 2/3 of the Np–Np pairs at 4.33 Å", "energy_meV_per_magnetic_atom": -10.0}, {"order": "spins opposed in 1/3 of the Np–Np pairs at 4.33 Å", "energy_meV_per_magnetic_atom": -5.2}, {"order": "parallel spins", "energy_meV_per_magnetic_atom": 0}]}, "ground_state": {"method": "r²SCAN", "program": "dft", "energy_above_hull_meV_per_atom": 0}, "notes_on_the_results": {"notes": ["By their coarse meshes of k-points, the list's energies can be several meV off.", "Spins are opposed in all of the Np–Np pairs at 4.33 Å and in none at 6.12 Å. The spins form alternating (111) layers, 2.5 Å apart. The pairs that O bridges at over 140° are Np–O–Np at 4.33 Å (180°), all opposed.", "This is the lowest state found from five collinear starts. The list's distances and energies, per Np, are from rougher runs with fewer k-points, on the structure relaxed from parallel spins. With the full k-points, and relaxed only where that promised a gain, this state lies 14.5 meV per Np below parallel spins. Relaxing this order promised next to no gain, so its structure is the one to which the parallel start relaxed. The list leaves out the state without moments, which lies at +647.", "The ground state's band edges weren't searched for again with spin–orbit coupling, so its gap with that may be too wide."]}}